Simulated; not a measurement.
{"material": "amorphous SiO₂/largely crystalline HfO₂ with an oxide layer of 75% Eu and 25% Pr", "family": "dipole layers between amorphous silica and largely crystalline hafnia", "design": {"dopant": "Eu", "codopant": "Pr", "share": 25}, "added_cations_1e14_per_cm2": {"Eu": 5.44, "Pr": 1.81}, "method": "Learned potentials made this structure. NEP89 quenched the two films, and PET-MAD relaxed them, and then, with every mass set to 25 u, melted the middle of the stack at 5000 K, held it at 3200 K for 4.5 ps, cooled it to 1400 K in 9 ps and then to 100 K, and relaxed it. r²SCAN in VASP at 420 eV (PAW, Γ point, dipole correction) then relaxed it for up to 12 steps, towards 0.12 eV/Å. Atoms tagged 0 stayed where the potentials put them, and those tagged 2 moved as one body. A threshold shift is the vacuum step of a blank, which is the same stack with a layer of HfO₂, less this stack's. The learned potential is poor for open 4f shells, so it melted Y in place of Eu, and only the DFT relaxation tells the two apart. There Eu is trivalent, with its 4f electrons held in the core, so their levels are left out of the gap. The learned potential is poor for open 4f shells, so it melted La in place of Pr, and only the DFT relaxation tells the two apart. There Pr is trivalent, with its 4f electrons held in the core, so their levels are left out of the gap. Our DFT code has no PAW file of Eu, Gd or Yb with 4f in the core, so VASP calculated these cells. The undoped ones are our DFT code's.", "check_against_measurements": "This method missed its check: for six elements, differences between mean shifts were 0.32 V off, where 0.25 was allowed and predicting no change gives 0.44. That supports a large change's direction, and not its size. The other quantities are unchecked. No measured shift was compared for Eu. No measured shift was compared for Pr.", "limits": "There is no silicon channel, gate metal or fixed charge, and the layer was put at the interface by hand. The potentials have no explicit long-range electrostatics. PET-MAD's energies favour large dipoles more than r²SCAN's do, so it probably exaggerates differences between layers. The slab's free faces can set its gap. The melt's height is fixed by an assumed volume for each oxide, which the added thickness mostly repeats.", "note": "This is one small glass. Its step scatters from glass to glass by 0.6 to 1.2 V, depending on the layer, so only the mean of many is a prediction. A state's shares are of its weight inside VASP's PAW spheres, and another division would give other shares.", "caution": "Some of these results are doubtful; see the notes after them.", "zero_of_the_shifts": "The blank only adds HfO₂ to HfO₂, which should shift nothing, yet its vacuum step lies 0.26 ± 0.05 V from that of the stack with no layer, for an unknown cause. So the zero of these shifts is unsure by about that much, and those from the blank were mostly more negative than the measured ones.", "threshold_shift_of_all_cells_V": {"mean": -0.383, "standard_error": 0.066, "cells": 128, "mean_from_the_stack_with_no_layer": -0.118}, "r2SCAN": {"vacuum_step_hafnia_less_silica_eV": 0.258, "slab_gap_eV": 3.578, "highest_filled_state_shares": {"O": 0.93, "Si": 0.0, "Hf": 0.04, "Eu": 0.02, "Pr": 0.0}, "lowest_empty_state_shares": {"O": 0.41, "Si": 0.2, "Hf": 0.0, "Eu": 0.05, "Pr": 0.34}, "threshold_shift_V": -1.534, "largest_force_left_eV_per_angstrom": 1.801, "dopants": {"Eu": {"effective_coordination_number": 5.92, "oxygen_bond_angstrom": 2.349, "share_of_its_oxygens_on_Si": 0.6, "share_of_its_oxygens_on_Hf": 0.6}, "Pr": {"effective_coordination_number": 4.4, "oxygen_bond_angstrom": 2.337, "share_of_its_oxygens_on_Si": 0.8, "share_of_its_oxygens_on_Hf": 0.4}}, "Si_O_Si_bridges": 37, "oxygens_on_one_Si": 22, "O_O_bonds": 0}, "structure_from_the_learned_potentials": {"cell_angstrom": [10.5, 10.5, 30.0], "elements": "O O O O O O Si O Si Si Si O O O O O Si Si Si O O O O O O Si Si Si O O O Si O O O O Si O O O O Si O O O O Si Si O O Si Si O O Si O O O O O Si Si Si Si O O O Si O O O Si O O Hf O O Hf Hf Hf O O O Hf O O O O Hf O O O Hf O O Hf O O O O Hf O Hf O O Hf O O O O O O Hf Hf Hf O Hf Hf O O O Hf Hf O Hf O O O Hf O Hf O O O O O O O O Hf Hf O O Hf Eu O Eu Eu O O O Eu Pr Pr O Eu O O O O O Eu O O", "tags": "01000110010010111010110110011101111010000110111101110000110000011010101022221112112112212212212122211122122221112211111112221112121121212122221111111111111111111111", "positions_angstrom": [[2.609, 7.785, 8.534], [7.31, 5.71, 13.916], [5.663, 5.964, 8.751], [4.306, 8.141, 6.586], [8.296, 1.01, 6.423], [6.355, 8.894, 12.215], [10.25, 2.253, 11.828], [8.242, 5.737, 7.746], [5.286, 4.387, 8.685], [9.45, 7.736, 16.807], [10.488, 8.053, 6.7], [6.395, 3.799, 7.676], [3.787, 2.843, 11.92], [2.153, 3.563, 5.966], [5.476, 3.714, 10.122], [1.152, 9.563, 9.871], [2.388, 3.619, 11.806], [8.825, 5.439, 6.26], [1.28, 7.998, 9.468], [3.838, 4.085, 8.023], [5.206, 0.994, 10.671], [1.806, 7.035, 13.724], [0.274, 1.742, 6.256], [4.886, 4.97, 14.938], [3.935, 9.488, 16.548], [6.728, 1.001, 6.753], [0.624, 3.317, 6.5], [3.513, 0.345, 15.725], [7.492, 7.08, 10.106], [10.144, 0.766, 11.165], [6.477, 1.127, 8.381], [5.922, 0.108, 9.489], [1.254, 2.606, 12.388], [7.214, 9.775, 10.0], [6.385, 2.595, 12.302], [6.797, 8.0, 7.77], [0.919, 3.19, 9.51], [1.538, 8.068, 6.182], [9.853, 0.628, 8.45], [2.889, 5.972, 6.511], [6.051, 10.086, 6.329], [1.242, 6.343, 12.345], [1.436, 1.649, 9.487], [4.785, 4.361, 5.606], [4.343, 0.546, 14.378], [2.068, 4.027, 10.26], [5.217, 2.568, 11.227], [0.359, 0.441, 9.731], [9.567, 6.902, 5.962], [10.077, 3.255, 10.471], [7.845, 0.91, 15.769], [7.465, 8.526, 11.036], [9.976, 4.324, 5.93], [4.895, 9.647, 8.65], [7.15, 6.618, 8.563], [6.222, 2.207, 5.769], [2.434, 5.081, 12.514], [1.376, 7.128, 10.858], [7.487, 4.775, 5.497], [0.604, 3.731, 8.054], [3.409, 4.463, 6.489], [5.507, 8.925, 7.332], [6.265, 3.812, 6.055], [6.294, 5.824, 15.198], [10.292, 5.66, 12.398], [0.049, 7.833, 8.352], [10.387, 6.433, 17.156], [2.859, 7.511, 6.951], [10.328, 8.996, 17.319], [9.984, 9.557, 6.351], [9.148, 2.675, 12.865], [9.77, 0.587, 6.843], [8.893, 3.607, 22.489], [1.9, 8.858, 22.496], [7.144, 10.272, 22.974], [3.644, 1.212, 24.503], [0.188, 4.71, 20.794], [2.91, 5.635, 14.858], [3.669, 0.767, 18.903], [5.395, 2.359, 24.077], [1.965, 10.015, 18.737], [1.923, 7.359, 18.723], [3.649, 8.903, 24.454], [7.061, 5.94, 18.672], [3.561, 7.345, 20.519], [1.897, 6.136, 22.686], [7.146, 6.462, 24.498], [1.933, 4.742, 18.801], [7.145, 5.021, 22.973], [1.896, 3.608, 22.492], [8.903, 4.974, 18.906], [5.398, 3.605, 22.49], [3.645, 10.271, 22.978], [7.148, 10.003, 20.874], [8.895, 8.856, 22.492], [3.59, 6.083, 18.94], [0.147, 6.462, 24.501], [5.394, 0.884, 22.689], [7.146, 1.213, 24.499], [7.379, 7.372, 20.149], [0.288, 5.944, 19.031], [8.948, 2.064, 18.815], [8.894, 2.359, 24.074], [3.647, 3.654, 24.448], [10.497, 7.474, 20.312], [1.898, 7.607, 24.078], [1.896, 0.886, 22.688], [0.145, 1.214, 24.501], [3.647, 6.46, 24.499], [3.622, 2.196, 20.297], [7.026, 4.774, 20.648], [3.656, 4.716, 20.751], [0.146, 10.273, 22.977], [3.646, 5.021, 22.973], [0.078, 0.778, 19.276], [9.346, 1.445, 15.871], [5.406, 3.434, 20.311], [1.876, 3.351, 20.321], [7.153, 2.262, 20.653], [0.144, 2.2, 20.696], [7.527, 10.178, 14.674], [5.396, 7.608, 24.074], [1.896, 2.359, 24.076], [0.145, 8.904, 24.452], [1.948, 8.666, 20.35], [7.238, 0.255, 17.146], [3.06, 6.527, 16.584], [8.896, 0.883, 22.686], [8.855, 8.655, 20.456], [5.394, 8.856, 22.49], [7.208, 0.809, 19.2], [5.32, 7.243, 18.438], [5.396, 6.133, 22.684], [3.773, 1.585, 16.819], [7.143, 8.905, 24.449], [1.584, 2.037, 18.574], [7.146, 3.656, 24.451], [3.537, 10.02, 20.755], [0.143, 3.655, 24.448], [0.145, 5.023, 22.974], [8.896, 7.608, 24.078], [8.896, 6.135, 22.687], [0.265, 9.982, 20.857], [8.867, 3.454, 20.344], [6.114, 0.579, 13.274], [5.24, 4.701, 18.65], [1.844, 8.511, 16.78], [7.886, 8.065, 13.832], [6.086, 7.436, 15.276], [5.627, 2.163, 18.627], [9.354, 7.804, 15.228], [5.406, 8.535, 20.366], [0.914, 2.277, 16.132], [8.294, 4.644, 12.162], [6.809, 5.15, 16.609], [5.462, 3.198, 16.633], [8.802, 8.33, 11.877], [8.889, 10.086, 19.111], [7.983, 7.562, 17.572], [2.016, 4.023, 15.296], [1.898, 0.202, 15.611], [6.023, 8.834, 16.956], [6.737, 2.046, 15.316], [5.392, 10.115, 18.838]]}, "structure_after_r2SCAN": {"cell_angstrom": [10.5, 10.5, 30.0], "elements": "O O O O O O Si O Si Si Si O O O O O Si Si Si O O O O O O Si Si Si O O O Si O O O O Si O O O O Si O O O O Si Si O O Si Si O O Si O O O O O Si Si Si Si O O O Si O O O Si O O Hf O O Hf Hf Hf O O O Hf O O O O Hf O O O Hf O O Hf O O O O Hf O Hf O O Hf O O O O O O Hf Hf Hf O Hf Hf O O O Hf Hf O Hf O O O Hf O Hf O O O O O O O O Hf Hf O O Hf Eu O Eu Eu O O O Eu Pr Pr O Eu O O O O O Eu O O", "tags": "01000110010010111010110110011101111010000110111101110000110000011010101022221112112112212212212122211122122221112211111112221112121121212122221111111111111111111111", "positions_angstrom": [[2.609, 7.785, 8.534], [7.502, 5.556, 13.773], [5.663, 5.964, 8.751], [4.306, 8.141, 6.586], [8.296, 1.01, 6.423], [6.587, 8.728, 12.212], [10.556, 2.118, 11.884], [8.242, 5.737, 7.746], [5.286, 4.387, 8.685], [9.354, 7.494, 16.599], [10.488, 8.053, 6.7], [6.395, 3.799, 7.676], [4.057, 3.011, 12.034], [2.153, 3.563, 5.966], [5.53, 3.711, 10.093], [1.22, 9.555, 9.806], [2.584, 3.589, 11.754], [8.825, 5.439, 6.26], [1.275, 7.984, 9.453], [3.838, 4.085, 8.023], [5.21, 1.005, 10.668], [1.806, 7.043, 13.626], [0.274, 1.742, 6.256], [4.904, 4.822, 14.453], [3.769, 9.18, 15.842], [6.728, 1.001, 6.753], [0.624, 3.317, 6.5], [3.473, 0.132, 15.19], [7.571, 7.092, 10.07], [10.274, 0.707, 11.154], [6.477, 1.127, 8.381], [5.917, 0.11, 9.486], [1.611, 2.398, 12.284], [7.218, 9.803, 10.003], [6.713, 2.529, 12.075], [6.797, 8.0, 7.77], [1.029, 3.157, 9.484], [1.538, 8.068, 6.182], [9.853, 0.628, 8.45], [2.889, 5.972, 6.511], [6.051, 10.086, 6.329], [1.171, 6.352, 12.288], [1.486, 1.604, 9.372], [4.785, 4.361, 5.606], [4.632, 0.541, 14.113], [2.285, 3.89, 10.175], [5.372, 2.573, 11.211], [0.409, 0.413, 9.68], [9.567, 6.902, 5.962], [10.285, 3.215, 10.595], [8.036, 0.729, 15.684], [7.631, 8.53, 10.968], [9.976, 4.324, 5.93], [4.895, 9.647, 8.65], [7.15, 6.618, 8.563], [6.222, 2.207, 5.769], [2.339, 5.075, 12.363], [1.327, 7.085, 10.803], [7.487, 4.775, 5.497], [0.604, 3.731, 8.054], [3.409, 4.463, 6.489], [5.507, 8.925, 7.332], [6.265, 3.812, 6.055], [6.26, 5.681, 14.862], [10.179, 5.781, 12.446], [0.049, 7.833, 8.352], [10.167, 6.078, 16.68], [2.859, 7.511, 6.951], [10.071, 8.441, 17.765], [9.984, 9.557, 6.351], [9.617, 2.506, 13.096], [9.77, 0.587, 6.843], [8.612, 3.611, 21.959], [1.62, 8.862, 21.966], [6.863, 10.276, 22.444], [3.363, 1.216, 23.973], [-0.082, 4.658, 20.33], [2.992, 5.555, 14.579], [3.368, 0.684, 18.53], [5.114, 2.363, 23.547], [1.844, 9.857, 18.061], [1.663, 7.194, 18.238], [3.368, 8.908, 23.924], [6.804, 5.805, 18.211], [3.292, 7.337, 19.958], [1.616, 6.14, 22.156], [6.866, 6.467, 23.968], [1.642, 4.639, 18.366], [6.864, 5.026, 22.443], [1.615, 3.613, 21.962], [8.665, 4.952, 18.498], [5.118, 3.609, 21.96], [3.364, 10.275, 22.447], [6.913, 9.95, 20.411], [8.614, 8.86, 21.962], [3.353, 5.978, 18.422], [-0.134, 6.467, 23.97], [5.113, 0.889, 22.158], [6.865, 1.218, 23.969], [7.323, 7.384, 19.449], [0.062, 5.91, 18.668], [8.445, 2.095, 18.361], [8.614, 2.364, 23.544], [3.366, 3.658, 23.918], [10.356, 7.397, 20.066], [1.617, 7.612, 23.548], [1.615, 0.89, 22.158], [-0.136, 1.218, 23.971], [3.366, 6.465, 23.969], [3.287, 2.183, 19.884], [6.707, 4.803, 20.146], [3.396, 4.712, 20.26], [-0.135, 10.277, 22.447], [3.365, 5.026, 22.442], [-0.391, 0.785, 18.52], [9.564, 0.872, 16.323], [5.06, 3.414, 19.858], [1.555, 3.26, 19.843], [6.807, 2.283, 20.265], [-0.205, 2.18, 20.016], [7.776, 9.923, 14.656], [5.116, 7.612, 23.544], [1.615, 2.363, 23.546], [-0.136, 8.908, 23.922], [1.658, 8.622, 19.772], [6.784, 0.474, 16.759], [2.997, 6.357, 16.312], [8.615, 0.887, 22.156], [8.75, 8.675, 19.885], [5.113, 8.861, 21.959], [6.822, 0.803, 18.877], [5.153, 7.104, 17.947], [5.116, 6.138, 22.154], [3.539, 1.348, 16.351], [6.862, 8.909, 23.919], [1.376, 1.904, 18.05], [6.865, 3.66, 23.92], [3.229, 10.018, 20.259], [-0.138, 3.66, 23.917], [-0.136, 5.028, 22.444], [8.615, 7.612, 23.547], [8.616, 6.139, 22.156], [-0.027, 10.026, 20.178], [8.563, 3.441, 19.866], [6.499, 0.424, 13.092], [5.0, 4.571, 18.152], [1.556, 8.353, 16.227], [8.307, 7.825, 13.705], [6.01, 7.275, 14.8], [5.224, 2.051, 18.266], [9.912, 8.123, 15.16], [5.227, 8.405, 19.864], [1.135, 2.081, 15.69], [8.448, 4.27, 12.248], [6.678, 4.91, 16.246], [5.546, 2.779, 16.17], [9.054, 8.519, 11.686], [8.439, 10.116, 18.533], [7.748, 7.332, 16.802], [2.137, 3.914, 14.886], [1.884, 0.072, 14.84], [5.87, 8.763, 16.489], [7.329, 1.982, 14.835], [5.088, 10.016, 18.355]]}, "notes_on_the_results": {"known_limit": "Where our DFT code holds a lanthanide's 4f shell in the core, it uses pslibrary's PAW files with an added f projector. That projector was set by agreement with VASP, so a repeat in VASP isn't wholly independent. "}, "run_times": ["melt and quench of 2 cells with the learned potential PET-MAD, 64 runs (164 atoms): 2,054 to 5,279 s each on 4 vCPUs (AMD EPYC, Intel Xeon).", "r²SCAN relaxation in VASP, 128 runs (164 atoms): 1,186 to 5,922 s each on 16 vCPUs (AMD EPYC, Intel Xeon).", "HSE06 single point in VASP, 4 runs (164 atoms): 1,214 to 2,394 s each on 16 vCPUs (AMD EPYC)."]}